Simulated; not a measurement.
{"formula": "EuInGe2O7", "space_group": "C2", "property": "refractive index and optical absorption", "method": {"name": "r²SCAN by independent particles, moved to HSE06's gap, without excitons, local fields, phonons or spin–orbit coupling", "program": "dft", "known_error": "We have no test on magnets, and in our tests on 54 other crystals with direct gaps over 1.2 eV, it missed the refractive index measured below the gap by 3% on average."}, "notes": ["Spin–orbit coupling, which is left out, splits a partly filled f shell, and may change the gap and this spectrum markedly.", "The onsets share the error of HSE06's gap. We have no test on trivalent europium, whose empty 4f level may set the gap, and in our tests on three chalcogenides of divalent europium, whose gaps start from 4f levels, HSE06 was 1 to 1.5 eV narrower than the measured gap.", "Coordinates of k are in the reciprocal axes of the conventional cell.", "The remaining notes are on the crystal's structure and ground state.", "r²SCAN puts Eu's filled 4f levels too high, which narrows the gap of a compound of divalent Eu or closes it, and its volume can be 5% too small. It also binds trivalent Eu too weakly, by about 0.6 eV for each Eu atom beyond its usual error, in our test against measurement.", "Beside the open 4f shell of trivalent Ce, Eu or Yb, the gap in r²SCAN usually opens at the 4f levels, and was 4 to 8 times too narrow in our tests on five oxides.", "r²SCAN can choose the wrong magnetic order, or give one to a crystal that really has none."], "caution": "Some of these results are doubtful; see the notes after them.", "values": {"refractive_index_at_long_wavelengths": 1.76, "electronic_permittivity": 3.1, "refractive_index_at_589_nm": 1.79, "refractive_index_at_589_nm_by_polarisation": {"at 15° from c": 1.75, "along b": 1.8, "at 26° from a": 1.81}, "birefringence_at_long_wavelengths": 0.055, "birefringence_at_589_nm": 0.06, "abbe_number": 37, "onset_of_direct_absorption_at_1_per_μm_eV": 3.57, "onset_above_band_gap_eV": 0.01, "onset_of_direct_absorption_at_10_per_μm_eV": 4.33, "direct_absorption_at_589_nm_per_μm": 0, "efficiency_of_an_ideal_solar_cell_0.5_μm_thick_by_direct_absorption_percent": 0.9}, "structure": {"cell": {"a": 6.975, "b": 9.017, "c": 4.871, "beta": 101.04}, "sites": [["Eu", "2a", 0, 0, 0], ["In", "2a", 0, 0.6079, 0], ["Ge", "4c", 0.2241, 0.2913, 0.4143], ["O", "2b", 0, 0.2329, 0.5], ["O", "4c", 0.1083, 0.7996, 0.2713], ["O", "4c", 0.2149, 0.4552, 0.2208], ["O", "4c", 0.2385, 0.6375, 0.7894]], "relaxed_in": "r²SCAN", "starting_structure": "a calculated one from the Alexandria database"}, "ground_state": {"method": "r²SCAN", "program": "dft", "energy_above_hull_meV_per_atom": 19, "magnetic_order": "ferromagnetic", "kind_of_order_is_decided_in_this_method": false}, "notes_on_the_results": {"notes": ["Every transition is moved up by 2.95 eV, which makes the least direct gap 3.57 eV, as in HSE06. That is also its band gap, to within 0.02 eV.", "The transition across r²SCAN's least direct gap, at the zone-boundary point k = (0, 0, 0.5), is weak: its Kane energy 2|p|²/m is 0.01 eV, as a mean over polarisations. No transition at that point up to 3.0 eV higher has a mean Kane energy of 1 eV.", "The polarisations' onsets lie close together: their spread, from where one reaches 1 per μm to where all do, is 0.08 eV.", "Up to 11 eV, the mean ε₂, smoothed by 0.1 eV, has peaks of 0.52 at 3.8 eV and 0.68 at 4.4 eV.", "The shift exceeds the gap that it corrects, so the strength of the absorption near the edge is uncertain. Where that absorption is strong, the index is uncertain too, even at long wavelengths. In a magnet one shift for all transitions is crude, and those within an ion's own shell, which colour many such crystals, are missing. r²SCAN misplaces the f levels of Eu, so the transitions from or to them are unreliable.", "The remaining notes are on the crystal's structure and ground state.", "Its Eu has a moment of about 6 μB, which marks it as trivalent, or nearly so. The real trivalent ion has no moment in its ground state, since its orbital moment, which is left out here, cancels its spin. r²SCAN also puts its one empty majority-spin 4f level at or just above the Fermi level, which closes any real gap or makes it far too narrow.", "The magnetic order is undecided, since the lowest states are too close to rank with confidence.", "The gap depends on the order: in r²SCAN and on the same k-points, another state, with opposed spins and no net moment, has a gap that is 0.10 eV wider."]}, "run_times": {"this_property": ["HSE06 single point with band energies (11 atoms, 54 k-points, bands at 6 k-points, spin-polarised): 30 s on 16 vCPUs (AMD EPYC).", "r²SCAN single point with independent-particle optics (11 atoms, 288 k-points, 98 bands, k·p interpolation between the k-points, spin-polarised): 61 s on 16 vCPUs (Intel Xeon).", "r²SCAN single point with independent-particle optics (11 atoms, 288 k-points, 1 k-point for the optics, 27 empty bands, spin-polarised): 2.4 min on 16 vCPUs (Intel Xeon).", "Together these used 63 vCPU-minutes."]}}